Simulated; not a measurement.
{"formula": "MgAl2S4", "space_group": "Pnma", "property": "point defect", "of": {"defect": "F on S's site", "site": ["S", "8d", 0.158, 0.5048, 0.2396]}, "method": {"name": "HSE06 supercell at one k-point, with the atoms held where r²SCAN left them after a search in PBEsol, and corrected for its size", "program": "VASP 6.6.1, with our DFT code for the band gap and the permittivities, and pydefect 0.10.1 for the correction", "known_error": "Twenty donors' levels were 0.13 eV from measured ones on average, but the eight deeper than 0.1 eV were 0.3 off and the worst 1.2."}, "notes": ["Only the nearest neighbours are listed, so longer bonds may be left out.", "The remaining notes are on the crystal's structure and ground state.", "The gap in r²SCAN is typically 20 to 30% too narrow, by our tests."], "caution": "Some of these results are doubtful; see the notes after them.", "values": {"host_band_gap_eV": 4.06, "stable_charges": null, "transition_levels": [{"charges": "+1/-1", "above_valence_band_eV": null, "below_conduction_band_eV": null}]}, "structure": {"cell": {"a": 12.549, "b": 7.234, "c": 5.925}, "sites": [["Mg", "4c", 0.2347, 0.25, 0.4979], ["Al", "4a", 0, 0, 0], ["Al", "4c", 0.4149, 0.25, 0.91], ["S", "4c", 0.0739, 0.25, 0.7711], ["S", "4c", 0.4158, 0.25, 0.2868], ["S", "8d", 0.158, 0.5048, 0.2396]], "relaxed_in": "r²SCAN", "starting_structure": "a measured one from the Crystallography Open Database"}, "ground_state": {"method": "r²SCAN", "program": "our DFT code", "energy_above_hull_meV_per_atom": 0, "magnetic_order": "none"}, "notes_on_the_results": {"notes": ["Charges from +1 to −1 were calculated, in a supercell of 112 atoms whose images lie 13.9 Å apart. There, at one mean-value k-point, away from Γ, VASP relaxed 13 defect structures with PBEsol, and then, with r²SCAN, the best at each charge that the defect held. A relaxation stops, often at its first step in the second functional, once it is predicted to gain under 4 meV more in the first or 8 meV in the second, and that gain is counted. One that runs out of steps may have up to 50 meV left. The size correction (after Kumagai and Oba) uses a static permittivity of 9.3 to 10.1 by axis. Of three sites it is on the one that is lowest at a charge of +1, by 0.21 and 0.25 eV in PBEsol. Its other charges were started only there, and on another site its levels may differ.", "VASP then ran HSE06 on four of the defect's structures and on the perfect cell, with the atoms held. Those are the states that were stable in r²SCAN or might become so, and the hybrid hasn't tested any other charge. The valence-band top is the perfect cell's highest level, moved by r²SCAN's step from its k-point to the true top, and the gap of 4.1 eV is HSE06's by our DFT code.", "As the Fermi level rises through the gap, the defect's charge seems to go from +1 to −1. (+1/−1) isn't settled: at a charge of 0, the study in r²SCAN, with self-interaction taken out, traps its electron, and the hybrid binds it less than that study does, and by under 0.6 eV if at all, on a structure from that study. Whatever that state's energy, the charges +1 and −1 cross 3.60 eV above the valence-band top and 0.46 eV below the conduction-band bottom, so the donor level is at least that deep. The charge of −1 may not be stable at all, since the state at a charge of 0 may lie lower.", "Counting from the valence-band top, the study from r²SCAN's energies, in the same gap, has (+1/0) at 3.29 eV; (0/−1) unsettled at 4.02 eV. That study's energy at a charge of 0 isn't plain r²SCAN's, whose self-interaction tends to spread a carrier. The trapped electron's energy is taken from its orbital, as calculated in the same structure without that carrier. Not all of that study's levels are settled.", "At a charge of +1, it has 1 Al at 1.75 Å and 1 Mg at 2.27 Å, where S had 2 Al at 2.24 to 2.44 Å and 2 Mg at 2.58 to 2.65 Å (of which 1 Mg is now 3.16 Å away and 1 Al is now 3.25 Å away), and lies 0.6 Å off the site. At a charge of −1, it has 2 Mg at 2.06 to 2.18 Å and 1 Al at 2.07 Å, where S had 2 Al at 2.24 to 2.44 Å and 2 Mg at 2.58 to 2.65 Å (of which 1 Al is now 3.37 Å away), and lies 1.0 Å off the site.", "With self-interaction taken out, the study in r²SCAN traps an electron 0.77 eV from the conduction-band bottom, at a charge of 0. Methods can differ by half an eV or more on such a carrier, even on one structure.", "These further numbers aren't settled. A state at a charge of 0 isn't counted, since a carrier is bound less than in r²SCAN with its self-interaction taken out. If it is counted, then by HSE06's own states, at +1, 0 and −1, the metastable (+1/0) lies 0.45 eV below the conduction-band bottom.", "HSE06 often makes so wide a gap too narrow, by a few tenths of an eV or, in the widest, by over 2 eV, so levels may lie further from one edge or both than is given, and one just inside the true gap may be missed.", "The remaining notes are on the crystal's structure and ground state.", "Only estimates put some other structures of this formula higher, so one may still be lower. They rest on stored DFT results in ABINIT's r²SCAN, shifted by a fit to the scale of our DFT code's r²SCAN. Only the shift depends on structures that a learned potential relaxed."]}, "run_times": {"this_property": ["Our DFT code, r²SCAN single point (28 atoms, 16 k-points): 13 s on 4 vCPUs (AMD EPYC).", "Our DFT code, HSE06 single point with band energies (28 atoms, 18 k-points, bands at 4 k-points): 3.2 min on 16 vCPUs (AMD EPYC).", "Our DFT code, r²SCAN single point with band energies (28 atoms, 40 k-points, bands at 4 k-points): 18 s on 4 vCPUs (AMD EPYC).", "Our DFT code, r²SCAN DFPT Γ-point phonons, permittivity and Born charges with their ground state (28 atoms, 16 k-points, further k-points of its own for the field's response): 67 s on 16 vCPUs (AMD EPYC).", "pydefect, finite-size charge corrections, 17 runs: 2 to 4 s each on 4 vCPUs, summing to 45 s.", "Its runs, timed or not, include those on the perfect crystal, and the semilocal search for the defect's structures."]}}